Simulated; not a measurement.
{"formula": "FeU2S5", "space_group": "C2/c", "property": "altermagnetism and spin splitting", "method": {"name": "r²SCAN", "program": "dft", "known_error": "Its classing of a given order agreed with a second analysis for all 137 antiferromagnets in our tests, and r²SCAN overstated the largest splitting by 40% in the one metal that we set against photoemission (Yang et al., arXiv:2405.12575)."}, "notes": ["In the calculated order, spins are opposed in all of the Fe–U pairs at 3.38 Å and in none at 3.77 Å. The real crystal's pattern can be another.", "A mean splitting is over a k-mesh with points where symmetry allows no splitting, which in our tests made it typically 5% too low, and can hide most of a small one.", "The remaining notes are on the crystal's structure and ground state.", "A partly filled 5f shell has several states in r²SCAN, and a calculation can end in one that is up to 0.1 eV per atom above the lowest, with another gap and another ranking of the magnetic orders.", "The moments on uranium are the spins alone, without the orbital moment, which opposes the spin and is usually as large or larger. The real moments on uranium, and their order, may be quite different, or they may vanish.", "r²SCAN puts the filled 5f levels of uranium too high and the empty ones too low, so the real gap may be much wider than r²SCAN's.", "With spin–orbit coupling a gap in r²SCAN is usually too narrow, so it needn't be nearer the real one than the gap without.", "r²SCAN can choose the wrong magnetic order, or give one to a crystal that really has none."], "structure": {"cell": {"a": 14.809, "b": 6.376, "c": 6.993, "beta": 97.69}, "sites": [["Fe", "4c", 0.25, 0.25, 0], ["U", "8f", 0.1062, 0.2202, 0.583], ["S", "4e", 0, 0.075, 0.25], ["S", "8f", 0.0918, 0.3796, 0.9307], ["S", "8f", 0.2193, 0.0758, 0.3112]], "relaxed_in": "r²SCAN", "starting_structure": "a calculated one from the Materials Project"}, "values": {"is_altermagnet": true, "largest_spin_moment_within_a_sphere_μB": 3.41, "wave_type": "d", "mean_splitting_in_the_top_1_eV_of_filled_states_eV": 0.042, "mean_splitting_in_the_bottom_1_eV_of_empty_states_eV": 0.028, "largest_splitting_in_those_filled_states_eV": 0.388, "is_clearly_below_other_sorts_of_order": true, "best_other_order_less_best_altermagnet_meV_per_magnetic_atom": 2.8}, "ground_state": {"method": "r²SCAN", "program": "dft", "energy_above_hull_meV_per_atom": 0, "magnetic_order": "antiferromagnetic"}, "notes_on_the_results": {"notes": ["It is an altermagnet, of d-wave type. No translation or inversion takes one spin's atoms to the other's, but a twofold rotation does. So the two spins' bands are split, with a sign that changes across two surfaces through Γ. Of the orders that were searched, the best that isn't an altermagnet lies 2.8 meV per Fe or U atom higher. That compares the best order of each sort on the structure and k-points of the search's rougher runs, and so leaves out what each gains by relaxing. An order that alternates from cell to cell is no altermagnet. For each of the 5 distinct ways to double the cell, the one that is most like this order was also run, with no atom moved from this order's own relaxed structure. The lowest of those, which alternates across the (100) planes, lies 3.1 meV per Fe or U atom higher. The energy that is given for the best other order counts the lowest of the doubled cells too.", "The splittings leave out spin–orbit coupling, and are between each band and the same band of the other spin at its k-point. The largest splitting found in the top 1 eV of the filled states is 0.39 eV, between −0.90 and −0.51 eV from the valence top, at the zone-boundary point k = (0.5, 0.5, 0). Bands are paired in order of energy, which understates a splitting where they cross. Here k is in the reciprocal axes of the conventional cell."]}, "run_times": {"this_property": ["r²SCAN single point, 6 runs (spin-polarised): from 82 s (16 atoms, 72 k-points) to 8.7 min (32 atoms, 36 k-points) on 16 vCPUs (AMD EPYC), summing to 26 min."]}}